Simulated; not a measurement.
{"material": "amorphous Si₈₀Ti₂₀ oxide", "family": "silicate glasses and oxynitrides", "design": {"base": "Si", "second": "Ti", "second_percent": 20, "third": null, "third_percent": 0, "fourth": null, "fourth_percent": 0, "nitrogen": 0}, "nominal_atomic_percent": {"O": 66.67, "Si": 26.67, "Ti": 6.67}, "method": "One cell of this glass, which learned potentials quenched from the melt and DFT then relaxed. One cell's values scatter about the glass's. Springs kept the hot anions from pairing. So fast a quench leaves more disorder than a real glass has, and the composition may really crystallise or unmix. VASP then calculated the cells in r²SCAN+rVV10 at one k-point, without spin. A cell counts as relaxed if no force is over 0.15 eV/Å. A learned potential proposes how the ions follow a strain or a field, and directions in which it slides are pinned. That can leave one cell's modulus a fifth too high. The moduli are Voigt's averages, an upper bound. Neighbours are counted within 1.32 times the cation's usual distance to its three nearest anions, and their means are over the cations. The mean bond length averages each kind of bond's median. The formation energy is from the elements' crystals and molecules, whose runs had their own cutoff and k-meshes, with no correction. The electrons' responses are plain r²SCAN's. The spectrum is of independent electrons on a finer mesh, with the empty bands raised by HSE06's shift. Tauc's line is fitted where α is 30,000 to 200,000 per cm, and no gap is given where it ends well below the cells' lowest transitions. The index is at 633 nm, from ε∞ in a finite field, with that spectrum's dispersion.", "check_against_measurements": {"summary": "Against measurements on dense films and bulk glasses of oxides and oxynitrides, this method's mean error, and its root-mean-square error in a change, were: density 1% low and 5% (45 cases); Young's modulus 18% low and 21% (29 cases); index 1% high and 3% (34 cases); dielectric constant κ 3% low and 37% (76 cases); Tauc gap 13% low and 23% (31 cases, and 1 with no value). Over amorphous materials of all sorts, they were 1% high and 2% for 50 bond lengths, and 1% high and 13% for 53 coordination numbers. No formation energy or thermal conductivity was compared.", "properties": {"density": {"bar": "met", "least_change_taken_as_resolved": "12%"}, "Young's modulus": {"bar": "missed, with an error in a change of 21% (23% among films), against a bar of 11% and 64% for predicting no change", "least_change_taken_as_resolved": "26%"}, "refractive index": {"bar": "missed, with an error in a change of 4.1% among films, against a bar of 3.5% and 19% for predicting no change", "least_change_taken_as_resolved": "7%"}, "dielectric constant κ": {"bar": "missed, with an error in a change of 37% (45% among films), against a bar of 15% and 90% for predicting no change", "least_change_taken_as_resolved": "57%"}, "Tauc gap": {"bar": "missed, with an error in a change of 23%, against a bar of 9% and 39% for predicting no change", "least_change_taken_as_resolved": "26%"}, "mean bond length": {"bar": "missed, with an error in a change of 2.7% among films, against a bar of 2% and 22% for predicting no change", "least_change_taken_as_resolved": "4%"}, "mean coordination number": {"bar": "missed, with an error in a change of 13% (15% among films), against a bar of 10% and 69% for predicting no change", "least_change_taken_as_resolved": "17%"}}}, "atoms_in_the_cell": {"O": 68, "Si": 27, "Ti": 7}, "density_g_per_cm3": 2.257, "youngs_modulus_gpa": 56.253, "mean_coordination": 4.0, "mean_bond_length_angstrom": 1.661, "formation_energy_ev_per_atom": -3.038, "static_dielectric_constant": 4.583, "refractive_index": 1.548, "tauc_gap_ev": 5.382, "bulk_modulus_gpa": 32.782, "shear_modulus_gpa": 23.168, "electronic_dielectric_constant": 2.351, "hse06_gap_between_levels_at_gamma_ev": 5.486, "failures": [], "structure_from_the_learned_potential": {"cubic_cell_side_angstrom": 11.677, "positions_angstrom": {"O": [[5.367, 4.596, 4.933], [6.037, 7.804, 10.778], [6.682, 0.941, 1.635], [9.056, 11.391, 11.495], [3.224, 4.064, 0.675], [9.409, 4.419, 11.017], [3.578, 8.444, 6.802], [2.841, 4.201, 5.257], [10.924, 2.406, 0.201], [3.725, 2.32, 10.295], [2.226, 4.344, 9.375], [5.649, 0.908, 10.994], [10.863, 1.124, 4.512], [5.714, 3.198, 0.757], [3.323, 8.315, 0.762], [7.645, 0.44, 9.332], [10.913, 8.672, 9.234], [1.392, 9.165, 10.755], [6.921, 2.742, 6.799], [3.793, 8.746, 9.861], [3.365, 10.805, 11.396], [0.991, 1.817, 9.088], [5.286, 0.523, 5.859], [1.154, 3.505, 7.15], [11.288, 0.03, 1.176], [4.149, 3.503, 3.063], [1.48, 9.349, 8.116], [10.429, 6.949, 1.625], [7.436, 1.734, 4.015], [5.941, 10.268, 9.925], [5.221, 8.48, 2.936], [2.046, 8.8, 3.223], [1.677, 9.815, 5.588], [11.108, 0.678, 7.337], [6.795, 10.929, 3.598], [1.584, 1.291, 0.081], [3.6, 6.093, 3.414], [5.796, 9.252, 5.682], [7.955, 7.95, 1.858], [1.602, 1.93, 4.997], [4.741, 5.455, 10.396], [3.384, 2.063, 6.893], [7.721, 5.118, 6.139], [6.95, 6.415, 3.984], [9.957, 9.564, 1.57], [1.246, 11.389, 3.558], [9.517, 6.402, 9.254], [7.282, 5.582, 10.488], [8.348, 4.169, 8.539], [1.372, 6.663, 1.61], [9.479, 3.056, 6.417], [7.956, 2.089, 11.287], [0.66, 2.024, 2.495], [9.012, 0.173, 2.454], [0.126, 11.096, 9.578], [5.889, 6.141, 1.073], [3.27, 11.076, 7.227], [9.235, 8.066, 11.229], [8.432, 0.411, 6.189], [11.436, 3.953, 9.622], [0.019, 4.729, 0.606], [11.557, 6.875, 10.961], [5.589, 6.724, 6.273], [10.036, 1.363, 9.615], [5.824, 8.373, 8.197], [3.878, 1.532, 1.416], [3.71, 10.622, 4.056], [5.146, 0.696, 8.43]], "Si": [[0.573, 9.562, 9.417], [2.148, 10.168, 4.084], [3.941, 4.679, 4.158], [0.023, 6.327, 0.807], [0.297, 1.475, 1.011], [6.082, 0.144, 9.607], [2.521, 9.666, 6.952], [10.3, 7.499, 10.143], [6.441, 5.714, 5.352], [10.903, 3.86, 11.168], [11.406, 0.817, 8.918], [9.802, 11.124, 1.243], [2.256, 2.934, 6.077], [2.959, 9.253, 11.165], [5.18, 8.194, 6.74], [6.525, 1.854, 0.34], [8.735, 0.91, 10.444], [5.965, 6.222, 11.118], [1.046, 3.418, 8.778], [8.638, 5.138, 9.79], [5.398, 8.783, 9.686], [7.519, 0.532, 2.927], [4.232, 3.117, 1.53], [0.683, 1.196, 3.893], [9.393, 8.116, 1.164], [4.228, 0.687, 7.089], [8.148, 3.807, 6.986]], "Ti": [[2.81, 7.457, 2.307], [10.001, 1.331, 6.08], [5.37, 9.927, 4.072], [3.318, 0.947, 11.483], [6.933, 1.312, 5.717], [3.553, 4.083, 10.556], [6.453, 7.199, 2.446]]}}, "structure_relaxed_by_dft": {"cubic_cell_side_angstrom": 11.709, "positions_angstrom": {"O": [[5.345, 4.623, 4.958], [6.058, 7.8, 10.789], [6.698, 1.097, 1.69], [9.06, 11.453, 11.534], [3.192, 4.074, 0.616], [9.454, 4.372, 11.021], [3.622, 8.494, 6.819], [2.832, 4.185, 5.231], [11.006, 2.396, 0.189], [3.747, 2.275, 10.327], [2.28, 4.307, 9.365], [5.684, 0.883, 11.056], [10.895, 1.152, 4.526], [5.68, 3.242, 0.671], [3.326, 8.285, 0.75], [7.656, 0.439, 9.357], [10.976, 8.664, 9.239], [1.41, 9.205, 10.782], [6.933, 2.711, 6.859], [3.817, 8.767, 9.89], [3.418, 10.796, 11.477], [0.988, 1.803, 9.131], [5.328, 0.503, 5.908], [1.173, 3.472, 7.164], [11.299, 0.016, 1.188], [4.174, 3.576, 3.013], [1.511, 9.397, 8.145], [10.414, 6.985, 1.614], [7.509, 1.787, 4.087], [5.966, 10.285, 9.977], [5.273, 8.558, 2.945], [2.08, 8.84, 3.208], [1.708, 9.827, 5.599], [11.142, 0.688, 7.359], [6.797, 11.046, 3.608], [1.603, 1.223, 0.083], [3.606, 6.136, 3.43], [5.835, 9.308, 5.689], [7.922, 7.938, 1.796], [1.627, 1.898, 5.012], [4.789, 5.44, 10.387], [3.42, 2.072, 6.905], [7.707, 5.092, 6.142], [6.946, 6.412, 3.966], [9.896, 9.611, 1.593], [1.239, 11.404, 3.58], [9.534, 6.404, 9.31], [7.336, 5.582, 10.624], [8.308, 4.202, 8.579], [1.329, 6.689, 1.638], [9.493, 3.058, 6.486], [7.963, 2.119, 11.288], [0.688, 2.0, 2.495], [9.018, 0.228, 2.451], [0.095, 11.109, 9.599], [5.808, 6.167, 1.081], [3.278, 11.123, 7.247], [9.277, 8.132, 11.237], [8.487, 0.404, 6.237], [11.518, 3.965, 9.661], [11.698, 4.747, 0.624], [11.582, 6.897, 11.003], [5.634, 6.771, 6.273], [10.056, 1.369, 9.639], [5.852, 8.418, 8.214], [3.88, 1.561, 1.416], [3.732, 10.661, 4.083], [5.144, 0.679, 8.487]], "Si": [[0.585, 9.583, 9.438], [2.169, 10.196, 4.095], [3.938, 4.702, 4.152], [11.693, 6.347, 0.821], [0.317, 1.443, 1.012], [6.096, 0.13, 9.655], [2.545, 9.701, 6.97], [10.333, 7.52, 10.165], [6.447, 5.727, 5.35], [10.958, 3.854, 11.198], [11.427, 0.809, 8.948], [9.799, 11.176, 1.254], [2.276, 2.919, 6.081], [2.979, 9.259, 11.2], [5.223, 8.241, 6.747], [6.537, 1.898, 0.324], [8.746, 0.926, 10.464], [5.974, 6.223, 11.159], [1.07, 3.399, 8.797], [8.653, 5.138, 9.846], [5.424, 8.801, 9.712], [7.543, 0.619, 2.954], [4.218, 3.153, 1.487], [0.688, 1.188, 3.907], [9.379, 8.154, 1.147], [4.254, 0.689, 7.123], [8.143, 3.802, 7.026]], "Ti": [[2.786, 7.464, 2.301], [10.033, 1.344, 6.106], [5.405, 9.991, 4.083], [3.343, 0.913, 11.528], [6.98, 1.287, 5.764], [3.603, 4.053, 10.544], [6.429, 7.219, 2.442]]}}, "run_times": ["melt and quench on the learned potential PET-MAD-S 1.6 (with VASP's single points, to correct its pressure), 6 runs (99 to 102 atoms): 5,680 to 7,002 s each on 4 vCPUs (AMD EPYC, Intel Xeon).", "r²SCAN+rVV10 relaxation in VASP, 6 runs (99 to 102 atoms): 260 to 1,578 s each on 16 vCPUs (AMD EPYC, Intel Xeon).", "r²SCAN response to a field in VASP, 4 runs (99 to 102 atoms): 835 to 1,835 s each on 16 vCPUs (AMD EPYC, Intel Xeon).", "r²SCAN+rVV10 force constants in VASP, 4 runs (99 to 102 atoms): 599 to 1,009 s each on 16 vCPUs (AMD EPYC).", "r²SCAN+rVV10 elastic constants in VASP, 6 runs (99 to 102 atoms): 783 to 1,537 s each on 16 vCPUs (AMD EPYC, Intel Xeon).", "HSE06 levels in VASP, 4 runs (99 to 102 atoms): 143 to 212 s each on 16 vCPUs (AMD EPYC).", "r²SCAN optical spectrum in VASP, 4 runs (99 to 102 atoms): 627 to 891 s each on 16 vCPUs (AMD EPYC).", "r²SCAN response to a field in VASP (again, by damped steps, as the Born charges had missed their sum rule), 2 runs (99 to 102 atoms): 1,043 to 1,167 s each on 16 vCPUs (Intel Xeon)."]}